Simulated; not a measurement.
{"formula": "BaAg2SnS4", "space_group": "I222", "property": "lattice thermal conductivity", "of": {"temperature_K": 300}, "method": {"name": "the phonons' Boltzmann equation with three-phonon, four-phonon and isotope scattering, and wave-like tunnelling between branches, on forces from r²SCAN", "program": "The DFT code, phono3py 4.13 and FourPhonon 1.3, with our own scripts for the force constants", "known_error": "In our test of r²SCAN near 300 K on 7 crystals with such strongly damped phonons, it was typically a factor of 1.4 from the measured value, and mostly too low."}, "notes": ["The conductivity is a mean over directions, for the perfect lattice as it is at 0 K, whether or not that survives to this temperature.", "The force constants were fitted to the forces in 178 randomly displaced supercells, with Born charges found by perturbation theory with r²SCAN.", "The strongest bonds set the cubic forces' share, which says little of a loosely held atom.", "The carriers' medians are weighted by the heat that each mode carries, and that of the free path needn't be the product of the other two. These medians follow whichever modes still carry the heat, so more scattering can raise them.", "Branches are counted from the lowest at each wavevector.", "The phonons' mesh has 1,458 wavevectors, and a listed mode's share of the heat is that of all its equivalent wavevectors together. The modes nearest Γ also stand for the longer waves that the mesh misses, so their shares, and those of the lowest frequencies, depend on the mesh. The four-phonon rates are sampled at random, so the lifetime and share of a mode that is scattered mostly that way can be far off.", "Tunnelling between branches is in the conductivity, and is left out of the shares of the heat and of the medians.", "The grains' walls are taken to scatter every phonon. The values by axis within one grain have the bulk crystal's tunnelling.", "Wavevectors q are in the reciprocal axes of the conventional cell.", "The values leave out spin–orbit coupling.", "The remaining notes are on the crystal's structure and ground state.", "r²SCAN puts Cu's and Ag's filled d levels too high, so such a compound's gap is typically 0.6 to 1.1 eV too narrow, and can close."], "caution": "Some of these results are doubtful; see the notes after them.", "structure": {"cell": {"a": 6.862, "b": 7.232, "c": 8.188}, "sites": [["Ag", "4i", 0, 0, 0.3134], ["Ba", "2b", 0.5, 0, 0], ["Sn", "2d", 0, 0.5, 0], ["S", "8k", 0.2031, 0.3088, 0.1701]], "relaxed_in": "r²SCAN", "starting_structure": "a measured one from the Crystallography Open Database"}, "values": {"conductivity_W_per_m_K": 0.68, "conductivity_by_axis_W_per_m_K": {"a": 0.76, "b": 0.52, "c": 0.75}, "isotopically_pure_conductivity_W_per_m_K": 0.68, "conductivity_in_100_nm_grains_W_per_m_K": 0.53, "conductivity_by_axis_within_one_100_nm_grain_W_per_m_K": {"a": 0.66, "b": 0.44, "c": 0.48}, "frequency_below_which_heat_is_carried_in_100_nm_grains_cm-1": {"50%": 30, "90%": 172}, "percent_of_heat_by_the_lowest_three_branches_in_100_nm_grains": 66, "lattice_thermal_diffusivity_mm2_per_s": 0.44, "isochoric_heat_capacity_MJ_per_m3_K": 1.53, "heat_carriers": {"median_free_path_nm": 19, "median_speed_km_per_s": 1.7, "median_lifetime_ps": 9.3, "percent_of_heat_capacity_that_carries_half_the_heat": 0.42}, "frequency_below_which_heat_is_carried_cm-1": {"50%": 23, "90%": 106}, "percent_of_heat_by_frequency_cm-1": {"0 to 25": 53, "25 to 50": 23, "50 to 75": 8, "75 to 100": 6, "100 to 125": 2, "125 to 150": 1, "150 to 175": 1, "175 to 200": 1, "200 to 225": 2, "over 225": 4}, "percent_of_heat_by_branch": {"1": 24, "2": 37, "3": 14, "4": 2, "5": 1, "6": 1, "7 to 24": 22}, "modes_that_carry_the_most_heat": [{"branch": 2, "at": "q = (0, 0, 1/9)", "equivalent_wavevectors": 2, "frequency_cm-1": 8, "speed_km_per_s": 1.8, "lifetime_ps": 360, "percent_of_heat": 9.0}, {"branch": 3, "at": "q = (0, 0, 1/9)", "equivalent_wavevectors": 2, "frequency_cm-1": 14, "speed_km_per_s": 3.0, "lifetime_ps": 47, "percent_of_heat": 3.5}, {"branch": 2, "at": "q = (1/9, 1/9, 1/9)", "equivalent_wavevectors": 8, "frequency_cm-1": 16, "speed_km_per_s": 1.8, "lifetime_ps": 32, "percent_of_heat": 3.0}, {"branch": 1, "at": "q = (0, 0, 1/9)", "equivalent_wavevectors": 2, "frequency_cm-1": 8, "speed_km_per_s": 1.7, "lifetime_ps": 100, "percent_of_heat": 2.4}, {"branch": 2, "at": "q = (1/9, 1/9, 0)", "equivalent_wavevectors": 4, "frequency_cm-1": 14, "speed_km_per_s": 1.7, "lifetime_ps": 42, "percent_of_heat": 2.1}, {"branch": 3, "at": "q = (1/9, 0, 1/9)", "equivalent_wavevectors": 4, "frequency_cm-1": 26, "speed_km_per_s": 3.8, "lifetime_ps": 8.7, "percent_of_heat": 2.0}, {"branch": 2, "at": "q = (1/9, 0, 1/9)", "equivalent_wavevectors": 4, "frequency_cm-1": 14, "speed_km_per_s": 1.9, "lifetime_ps": 34, "percent_of_heat": 2.0}, {"branch": 1, "at": "q = (0, 1/9, 0)", "equivalent_wavevectors": 2, "frequency_cm-1": 9, "speed_km_per_s": 1.7, "lifetime_ps": 61, "percent_of_heat": 1.8}], "heat_capacity_weighted_anharmonic_linewidth_percent_of_frequency": 6.8, "that_linewidth_without_four_phonon_scattering_percent": 3.4, "cubic_forces_at_classical_thermal_displacements_percent_of_harmonic": 22, "four_phonon_percent_of_heat_carrying_phonons_scattering": 26, "tunnelling_percent_of_conductivity": 19}, "ground_state": {"method": "r²SCAN", "program": "dft", "energy_above_hull_meV_per_atom": 0, "magnetic_order": "none"}, "notes_on_the_results": {"notes": ["The conductivity would be 42% higher without four-phonon scattering, and unchanged in the relaxation-time approximation.", "Our own correction for the longest sound waves, which phono3py's mesh samples poorly, gives 12% of the conductivity.", "Tunnelling isn't calculated again for the mean values without four-phonon scattering, with one isotope of each element and in grains, but is held at 0.13 W/(m K).", "By the fitted force constants, the lowest optical mode at Γ is 46 cm⁻¹, with 76% of its kinetic energy on Ag and 20% on Ba; and the lowest mode of the waves that double the cell, at the zone-boundary point q = (0, 0, 1), is 35 cm⁻¹, with 89% of its kinetic energy on Ag. Under 40 cm⁻¹ the fit can be off by tens of cm⁻¹, and can hide a weak instability.", "At 300 K its phonons are strongly damped. Heat then also shifts their frequencies, which is left out, and can change the value by a third or more.", "A separate calculation of its harmonic spectrum, by frozen waves, found no imaginary mode at its own wavevectors."]}, "run_times": {"this_property": ["Drawing of randomly displaced supercells: 2 s on 4 vCPUs (AMD EPYC).", "r²SCAN single point, 102 runs: from 8 s (40 atoms, 2×2×2 k-mesh) to 27 s (40 atoms, 12 k-points) on 16 vCPUs, summing to 23 min.", "r²SCAN single point, 80 runs: from 12 s (24 atoms, 12 k-points) to 43 s (32 atoms, 9 k-points) on 4 vCPUs (AMD EPYC), summing to 31 min.", "r²SCAN DFPT permittivity and Born charges with their ground state (8 atoms, 5×5×5 k-mesh, further k-points of its own for the field's response): 17 s on 16 vCPUs (AMD EPYC).", "phono3py and FourPhonon, phonon Boltzmann transport with three-phonon scattering and randomly sampled four-phonon processes, after a fit of force constants to given forces (8 atoms, 1,458 three-phonon q-points): 5.4 min on 16 vCPUs (AMD EPYC).", "Together these used 9.8 vCPU-hours."]}}